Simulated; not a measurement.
{"formula": "Co2FeAl", "space_group": "Fm-3m", "property": "phonon spectrum", "method": {"name": "harmonic phonons by finite displacements in r²SCAN", "program": "The DFT code for the forces and phonopy 4.13 for the interpolation, with our own scripts for the force constants and sums", "known_error": "In our tests on crystals that r²SCAN makes magnetic metals, the highest optical frequency at Γ, without any longitudinal shift, was typically 4% from the measured one and at worst 19% (12 crystals), but it gave a stable ferromagnet (hcp Co) a large imaginary mode in two programs."}, "notes": ["The force constants are from frozen waves at 6 distinct wavevectors, on a superlattice that is at least 11 Å across.", "The electrons are smeared by 0.15 eV, which weakens any anomaly that comes from the Fermi surface.", "The sums over the modes are given whether or not the crystal survives to each temperature, and leave out anharmonicity, thermal expansion, the electrons' part and the spins' part.", "The k-points can move a metal's low modes far: in our tests a denser mesh raised one by half in one metal, and made a large imaginary one real in another.", "An instability that the Fermi surface causes between the calculated wavevectors could be missed, as could a weak one to a uniform strain.", "The Debye temperature is that of a Debye spectrum with the same mean frequency, and can lie far from the usual one, which rests on the sound waves.", "The dispersion's lines are in the reciprocal axes of the conventional cell, and run from Γ up to the wave that doubles the primitive cell. A point with * is interpolated, which is least sure for the lowest branches, and can make a real mode imaginary.", "The remaining notes are on the crystal's structure and ground state.", "r²SCAN can give a metal moments that are too large, or that the real one lacks, and can choose the wrong order."], "values": {"has_imaginary_modes": false, "highest_frequency_cm-1": 380, "optical_frequencies_at_gamma_cm-1": [255, 255, 255, 261, 261, 261, 363, 363, 363], "frequencies_at_zone_boundary_cm-1": {"L": [174, 174, 184, 184, 237, 249, 268, 268, 271, 355, 366, 366], "X": [177, 177, 222, 222, 225, 233, 241, 241, 264, 369, 377, 377]}, "dispersion_cm-1": {"(ζ, 0, 0)": {"ζ = 0": [0, 0, 0, 255, 255, 255, 261, 261, 261, 363, 363, 363], "ζ = 1/4*": [69, 69, 93, 241, 241, 258, 260, 267, 267, 365, 365, 368], "ζ = 1/2": [133, 133, 172, 215, 215, 247, 258, 268, 268, 370, 370, 379], "ζ = 3/4*": [187, 187, 190, 190, 231, 233, 246, 259, 259, 375, 375, 377], "ζ = 1": [177, 177, 222, 222, 225, 233, 241, 241, 264, 369, 377, 377]}, "(ζ, ζ, 0)": {"ζ = 0": [0, 0, 0, 255, 255, 255, 261, 261, 261, 363, 363, 363], "ζ = 1/4*": [72, 94, 141, 231, 232, 256, 256, 268, 279, 365, 365, 367], "ζ = 1/2": [124, 168, 199, 209, 240, 240, 251, 263, 286, 361, 366, 366], "ζ = 3/4*": [163, 204, 213, 218, 221, 227, 244, 244, 279, 369, 371, 372], "ζ = 1": [177, 177, 222, 222, 225, 233, 241, 241, 264, 369, 377, 377]}, "(ζ, ζ, ζ)": {"ζ = 0": [0, 0, 0, 255, 255, 255, 261, 261, 261, 363, 363, 363], "ζ = 1/8*": [51, 51, 91, 242, 250, 250, 264, 264, 271, 364, 364, 365], "ζ = 1/4*": [98, 98, 170, 225, 235, 235, 267, 267, 284, 365, 365, 365], "ζ = 3/8*": [141, 141, 211, 211, 225, 227, 268, 268, 282, 358, 366, 366], "ζ = 1/2": [174, 174, 184, 184, 237, 249, 268, 268, 271, 355, 366, 366]}}, "density_of_states": {"bin_width_cm-1": 20, "percent_of_modes": [0, 0, 0, 0, 1, 1, 2, 3, 5, 9, 11, 13, 14, 13, 2, 0, 0, 1, 24, 0]}, "mean_frequency_cm-1": 256, "mean_frequency_by_element_cm-1": {"Co": 228, "Fe": 238, "Al": 330}, "debye_temperature_of_the_mean_frequency_K": 492, "widest_gap_cm-1": 67, "branch_groups": [{"branches": 9, "range_cm-1": [0, 288], "kinetic_energy_percent": {"Co": 61, "Fe": 32}}, {"branches": 3, "range_cm-1": [355, 380], "kinetic_energy_percent": {"Al": 78, "Co": 18}}], "zero_point_energy_meV_per_atom": 47.6, "vibrational_free_energy_meV_per_atom": {"50 K": 48, "100 K": 46, "200 K": 37, "298 K": 18, "600 K": -80, "1000 K": -269}, "vibrational_entropy_J_per_K_mol_atoms": {"50 K": 0.6, "100 K": 4.3, "200 K": 14.3, "298 K": 22.5, "600 K": 38.7, "1000 K": 51.2}, "isochoric_heat_capacity_J_per_K_mol_atoms": {"50 K": 2.0, "100 K": 9.7, "200 K": 18.8, "298 K": 21.8, "600 K": 24.1, "1000 K": 24.6}, "isochoric_specific_heat_at_298_K_J_per_g_K": 0.435, "mean_on_site_force_constant_N_per_m": {"Co": 194, "Fe": 196, "Al": 182}, "rms_displacement_along_one_axis_at_298_K_Å": {"Co": 0.059, "Fe": 0.057, "Al": 0.064}, "rms_displacement_along_one_axis_at_0_K_Å": {"Co": 0.037, "Fe": 0.037, "Al": 0.046}}, "structure": {"cell": {"a": 5.659}, "sites": [["Co", "8c", 0.25, 0.25, 0.25], ["Fe", "4a", 0, 0, 0], ["Al", "4b", 0.5, 0.5, 0.5]], "relaxed_in": "r²SCAN", "starting_structure": "a calculated one from the Materials Project"}, "ground_state": {"method": "r²SCAN", "program": "dft", "energy_above_hull_meV_per_atom": 0, "magnetic_order": "ferromagnetic"}, "notes_on_the_results": {"notes": ["The zone's boundary is listed only where a wave doubles the cell. The softest mode there has 54% of its kinetic energy on Co and 46% on Fe, and moves the atoms mostly across the wavevector. Fe moves furthest.", "The forces are those of its calculated ferromagnetic order at 0 K."]}, "run_times": {"this_property": ["r²SCAN single point (4 atoms, 3,456 k-points, spin-polarised): 26 s on 4 vCPUs (AMD EPYC).", "r²SCAN single point, 11 runs (spin-polarised): from 59 s (4 atoms, 3,456 k-points) to 6.3 min (16 atoms, 864 k-points) on 16 vCPUs (AMD EPYC), summing to 37 min.", "phonopy, phonon spectrum and thermal properties from given force constants (4 atoms): 2 s on 4 vCPUs (Intel Xeon).", "phonopy, phonon density of states from given force constants (4 atoms): 2 s on 4 vCPUs (Intel Xeon).", "phonopy, phonon dispersion from given force constants (4 atoms): 1 s on 4 vCPUs (Intel Xeon).", "Together these used 9.8 vCPU-hours."]}}